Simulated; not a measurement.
{"formula": "Nd(BF4)3", "space_group": "P6_3/m", "property": "band gap", "method": {"name": "HSE06, without phonons or spin–orbit coupling", "program": "our DFT code"}, "notes": ["Real 4f levels can lie within the gap, and absorb light below it.", "The remaining notes are on the crystal's structure and ground state.", "Nd is calculated as trivalent, with its 4f electrons held in the core, so their moment and levels are left out. Its PAW file is pslibrary's, regenerated with an added f projector that was set by agreement with VASP."], "structure": {"cell": {"a": 9.02, "c": 5.776}, "sites": [["Nd", "2c", "1/3", "2/3", 0.25], ["B", "6h", 0.3837, 0.0926, 0.25], ["F", "6h", 0.0282, 0.471, 0.25], ["F", "6h", 0.2139, 0.0166, 0.25], ["F", "12i", 0.1998, 0.741, 0.5523]], "relaxed_in": "r²SCAN", "starting_structure": "a guess, made by putting other elements into another crystal's structure, and relaxing or resizing it with learned potentials"}, "values": {"band_gap_eV": 10.22, "gap_type": "indirect, but nearly direct", "valence_top_at": "L", "conduction_bottom_at": "Γ", "least_direct_gap_eV": 10.24, "least_direct_gap_at": "Γ"}, "ground_state": {"method": "r²SCAN", "program": "our DFT code", "energy_above_hull_meV_per_atom": 0, "band_gap_eV": 8.69, "magnetic_order_without_4f_moments": "none"}, "notes_on_the_results": {"on_the_method": {"known_error": "In our tests on 19 halides to which it gave over 6 eV, HSE06 was 2 eV narrower than the measured gap on average."}}, "run_times": {"this_property": ["Our DFT code, HSE06 single point with band energies (32 atoms, 16 k-points, bands at 2 k-points): 90 s on 16 vCPUs (Intel Xeon)."]}}